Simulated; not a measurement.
{"formula": "SrLaAgTe3", "space_group": "Cmcm", "property": "spin–orbit splittings at the band edges", "method": {"name": "r²SCAN with spin–orbit coupling", "program": "dft", "known_error": "In our tests on 11 semiconductors with no atom heavier than tellurium, r²SCAN's split-off energies were typically 5% under the measured ones (in Carrier and Wei, arXiv:cond-mat/0403409), while its gaps are usually too narrow, and its spin splittings have had only one test against measurement (Sakano et al., arXiv:1205.3005)."}, "notes": ["The bands, and so the gap, were made self-consistent with spin–orbit coupling, with no atom moved.", "The crystal has an inversion, which with time reversal keeps every level twofold, so no band's spins are split.", "Coordinates of k are in the reciprocal axes of the conventional cell.", "The remaining notes are on the crystal's structure and ground state.", "r²SCAN+rVV10 puts Cu's and Ag's filled d levels too high, so such a compound's gap is typically 0.6 to 1.1 eV too narrow, and can close.", "With spin–orbit coupling a gap in r²SCAN+rVV10 is usually too narrow, so it needn't be nearer the real one than the gap without."], "structure": {"cell": {"a": 4.508, "b": 14.776, "c": 11.766}, "sites": [["Ag", "4c", 0, 0.4744, 0.25], ["Sr", "4c", 0, 0.7579, 0.25], ["La", "4a", 0, 0, 0], ["Te", "4c", 0, 0.0909, 0.25], ["Te", "8f", 0, 0.3536, 0.0668]], "relaxed_in": "r²SCAN+rVV10", "starting_structure": "a calculated one from the Alexandria database"}, "values": {"r²SCAN_gap_without_the_coupling_eV": 1.33, "r²SCAN_gap_with_the_coupling_eV": 1.15, "valence_top_at": "Γ", "conduction_bottom_at": "zone-boundary point k = (0, 1, 0)", "valence_spin_splitting_meV": 0, "valence_spin_splitting_coefficient_α_eV_Å": 0, "conduction_spin_splitting_meV": 0, "conduction_spin_splitting_coefficient_α_eV_Å": 0}, "ground_state": {"method": "r²SCAN+rVV10", "program": "dft", "energy_above_hull_meV_per_atom": 15, "magnetic_order": "none"}, "notes_on_the_results": {"notes": ["Without the coupling, the valence edge at Γ has three levels within 118 meV. With it, the second pair of levels there lies 46 meV lower than the first, and the third 533 meV lower. The closest fit to one threefold level has a split-off energy of 503 meV. That doesn't count as a value, since without the coupling another level lies 505 meV lower, and the coupling here may be strong enough to mingle the two.", "Without the coupling, the conduction edge isn't a threefold level that lies clear of the other bands, so it gets no split-off energy."]}, "run_times": {"this_property": ["r²SCAN single point, 2 runs (12 atoms): 11 s (24 k-points) and 22 s (120 k-points) on 4 vCPUs (AMD EPYC).", "r²SCAN single point with band energies (12 atoms, 24 k-points, bands at 49 k-points): 9 s on 16 vCPUs (AMD EPYC).", "r²SCAN single point with band energies (12 atoms, 24 k-points, bands at 15 k-points): 20 s on 4 vCPUs (AMD EPYC).", "r²SCAN+SOC single point with band energies (12 atoms, 24 k-points, with a search for the band edges over many further k-points): 31 s on 16 vCPUs (AMD EPYC).", "Together these used 14 vCPU-minutes."]}}